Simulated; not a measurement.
{"formula": "La2Rh2Ga", "space_group": "Immm", "property": "electric field gradients and quadrupole couplings", "method": {"name": "r²SCAN", "program": "dft", "known_error": "In our tests on 74 crystals, 83 quadrupole couplings of various elements lay typically 10% from the measured ones, and within 25% four times in five, though small ones can be far off."}, "notes": ["The gradients are for atoms at rest. Vzz is the tensor's principal value of largest size. A coupling is the size of eQVzz/h, for the isotope's tabulated quadrupole moment Q (Stone, IAEA, INDC(NDS)-0833, 2021)."], "caution": "Some of these results are doubtful; see the notes after them.", "values": {"sites": {"La": {"Vzz_1e21_V_per_m2": 6.2, "asymmetry": 0.33, "isotope": "139La", "quadrupole_coupling_size_MHz": 30.9, "highest_NQR_line_MHz": 6.55}, "Rh": {"Vzz_1e21_V_per_m2": 13.8, "asymmetry": 0.54}, "Ga": {"Vzz_1e21_V_per_m2": 8.15, "asymmetry": 0.48, "Vzz_axis": "along c", "isotope": "69Ga", "quadrupole_coupling_size_MHz": 33.7, "highest_NQR_line_MHz": 17.5}}}, "structure": {"cell": {"a": 4.318, "b": 5.926, "c": 8.622}, "sites": [["La", "4i", 0, 0, 0.3004], ["Rh", "4g", 0, 0.248, 0], ["Ga", "2b", 0, 0.5, 0.5]], "relaxed_in": "r²SCAN", "starting_structure": "a calculated one from the Alexandria database"}, "ground_state": {"method": "r²SCAN", "program": "dft", "energy_above_hull_meV_per_atom": 29, "magnetic_order": "none"}, "notes_on_the_results": {"notes": ["By Löwdin's projections, Ga's p orbital along the axis of Vzz holds 0.69 electrons, and the two across it 0.78 each on average. These counts move charge from anions to cations, so they compare only between sites with like neighbours, and to about 0.03 electron. In our tests an imbalance of under 0.2 electron followed the gradient poorly.", "At La and Rh, a coarser mesh of k-points may change the gradient by up to a quarter, or by 0.04 × 10²¹ V/m² where it is small.", "The remaining notes are on the crystal's structure and ground state.", "Another structure of this formula, one from Alexandria in space group C2/c, lies 27 meV per atom below the crystal."]}, "run_times": {"this_property": ["r²SCAN single point with electric field gradients (5 atoms, 4,000 k-points): 26 s on 16 vCPUs (Intel Xeon).", "r²SCAN single point with electric field gradients (5 atoms, 1,728 k-points): 39 s on 4 vCPUs (Intel Xeon).", "r²SCAN single point (5 atoms, 864 k-points): 35 s on 4 vCPUs (Intel Xeon).", "Together these used 12 vCPU-minutes."]}}